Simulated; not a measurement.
{"formula": "SnSe2", "space_group": "Ibam", "property": "electric field gradients and quadrupole couplings", "method": {"name": "r²SCAN+rVV10", "program": "dft", "known_error": "In our tests on 74 crystals, 83 quadrupole couplings of various elements lay typically 10% from the measured ones, and within 25% four times in five, though small ones can be far off."}, "notes": ["The gradients are for atoms at rest. Vzz is the tensor's principal value of largest size.", "Spin–orbit coupling is left out, which can move the gradients at and beside Sn. In our tests it moved some heavy elements' by next to nothing, and Bi's in Bi₂Se₃ by over half.", "The remaining notes are on the crystal's structure and ground state.", "The gap in r²SCAN+rVV10 is typically 20 to 30% too narrow, by our tests."], "caution": "Some of these results are doubtful; see the notes after them.", "structure": {"cell": {"a": 6.401, "b": 9.19, "c": 6.651}, "sites": [["Sn", "4a", 0, 0, 0.25], ["Se", "8j", 0.2286, 0.1383, 0]], "relaxed_in": "r²SCAN+rVV10", "starting_structure": "a guess, made by putting other elements into a known structure and scaling its cell"}, "values": {"sites": {"Sn": {"Vzz_1e21_V_per_m2": 3.94, "asymmetry": 0.86}, "Se": {"Vzz_1e21_V_per_m2": -38.3, "asymmetry": 0.34, "Vzz_axis": "at 89° to its shortest bond (to Sn)"}}}, "ground_state": {"method": "r²SCAN+rVV10", "program": "dft", "energy_above_hull_meV_per_atom": 113, "magnetic_order": "none"}, "notes_on_the_results": {"notes": ["By Löwdin's projections, Se's p orbital along the axis of Vzz holds 1.80 electrons, and the two across it 1.33 each on average. These counts move charge from anions to cations, so they compare only between sites with like neighbours, and to about 0.03 electron. In our tests such counts followed large changes of a gradient, but not always those of about 10%.", "Where the asymmetry is near 1, Vzz's sign and axis say little.", "The remaining notes are on the crystal's structure and ground state.", "The crystal lies 113 meV per atom above another structure of this formula, a measured one (COD 1548807) in space group P-3m1."]}, "run_times": {"this_property": ["r²SCAN+rVV10 single point with electric field gradients (6 atoms, 192 k-points): 10 s on 4 vCPUs (AMD EPYC).", "r²SCAN+rVV10 single point (6 atoms, 192 k-points): 13 s on 4 vCPUs (AMD EPYC).", "Together these used 92 vCPU-seconds."]}}